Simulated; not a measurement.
{"formula": "CuInW2O8", "space_group": "C2/c", "property": "point defect", "of": {"defect": "In vacancy"}, "method": {"name": "r²SCAN supercell at one k-point, searched from several starting structures in PBEsol, corrected for its size, and set against HSE06's band edges", "program": "VASP 6.6.1, with our DFT code for the band edges and the permittivity, and pydefect 0.10.1 for the correction"}, "notes": ["Charges from +1 to −3 were calculated, in a supercell of 96 atoms whose images lie 9.9 Å apart. There, at one mean-value k-point, away from Γ, VASP relaxed 27 defect structures with PBEsol, and then, with r²SCAN, the best at each charge that the defect held. A relaxation stops, often at its first step in the second functional, once it is predicted to gain under 4 meV more in the first or 8 meV in the second, and that gain is counted. One that runs out of steps may have up to 50 meV left. The size correction (after Kumagai and Oba) uses a static permittivity of 14 to 22 by axis.", "At a charge of −1 or above, the vacancy's holes can bond the anions around it in many ways. So further starting structures brought those anions together, or moved one towards the empty site. The most promising new structures, if any, were also relaxed in r²SCAN, and count where it finds them clearly lower. A still lower one isn't ruled out.", "The remaining notes are on the crystal's structure and ground state.", "r²SCAN puts Cu's and Ag's filled d levels too high, so such a compound's gap is typically 0.8 to 1.5 eV too narrow, and can close."], "caution": "Some of these results are doubtful; see the notes after them.", "structure": {"cell": {"a": 9.583, "b": 11.667, "c": 4.97, "beta": 91.46}, "sites": [["Cu", "4e", 0, 0.1554, 0.25], ["In", "4e", 0, 0.6619, 0.25], ["W", "8f", 0.2412, 0.0883, 0.7474], ["O", "8f", 0.1187, 0.1877, 0.5963], ["O", "8f", 0.1292, 0.3178, 0.1024], ["O", "8f", 0.1454, 0.4474, 0.5618], ["O", "8f", 0.1419, 0.0502, 0.0563]], "relaxed_in": "r²SCAN", "starting_structure": "a measured one from the Crystallography Open Database"}, "values": {"host_band_gap_eV": 1.68, "stable_charges": [-2, -3], "further_charges_may_be_stable": true, "transition_levels": [{"charges": "-2/-3", "above_valence_band_eV": null, "below_conduction_band_eV": null}], "formation_energy_with_fermi_level_at_valence_band_top_eV": {"-2": null, "-3": 2.57}, "formation_energy_with_fermi_level_in_mid_gap_eV": 0.05, "growth_for_these_energies": {"favours_the_defect": "most", "chemical_potentials_from_elements_at_0_K_eV": {"In": -2.61}, "in_equilibrium_with": ["solid CuO from the Materials Project", "solid WO₃ from the Materials Project", "solid In₂WO₆ (structure by analogy)"]}, "opposite_growth": {"chemical_potentials_from_elements_at_0_K_eV": {"In": -2.03}, "in_equilibrium_with": ["elemental Cu", "solid WO₃ from the Materials Project", "solid In₂WO₆ (structure by analogy)"], "adds_to_formation_energy_eV": 0.58}}, "ground_state": {"method": "r²SCAN", "program": "our DFT code", "energy_above_hull_meV_per_atom": 0, "magnetic_order": "none"}, "notes_on_the_results": {"notes": ["Aligned by the mean electrostatic potential, HSE06's valence-band top lies 0.67 eV below r²SCAN's, and its conduction-band bottom 0.21 eV above r²SCAN's, whose gap is 0.80 eV with the supercell's settings. These values leave out spin–orbit coupling, which hardly changes the ground state's gap. Unless it is said below, a deep level stays put while those edges move, so its depth changes by that edge's shift.", "The level (−2/−3) isn't settled: at a charge of −2, no state was found that holds its hole, but with a calculated band mass of 2.1 free-electron masses that would be bound too tightly for a hydrogen-like model. It isn't known whether the defect can turn positive.", "At a charge of −3, its 6 nearest O (at first 2.12 to 2.24 Å away) move about 0.1 Å outwards.", "These further numbers aren't settled. By r²SCAN's own states, at 0, −1 and −3, the metastable (0/−1) lies 0.12 eV above the valence-band top. A carrier in a wide orbital is counted from its band edge there, and moves with it from r²SCAN to HSE06. The energy of so spread a hole depends on the cell. At its one k-point, the perfect crystal's highest filled level lies 0.05 eV below the valence-band top. With a calculated band mass of 2.1 free-electron masses, a hydrogen-like model would bind the hole at a charge of −2 by roughly 0.81 eV, though it doesn't hold for so tight an orbit.", "With the Fermi level at the valence-band top, Cu on In's site and a distant vacancy of Cu together cost 0.7 eV less, so there this vacancy may turn into such a pair. Whether a charge more positive than −2 is stable isn't known, since that turns on an energy that this method can't give.", "These numbers aren't settled, and are only for information. With the Fermi level at the valence-band top, the formation energy came out at 1.98 eV or less at a charge of 0, 2.07 eV or less at −1 and 2.32 eV or less at −2. A bound isn't a run's energy, but that of the next charge with a weakly bound carrier added.", "O₂ is taken as no richer than at 1000 K and 1 bar, and all else is at 0 K. With the Fermi level less than 0.83 eV below the conduction-band bottom its energy is below zero, so it would form until it had pushed the Fermi level back."], "on_the_method": {"known_error": "This sort of defect wasn't checked systematically, but donors' levels deeper than 0.1 eV were 0.4 eV from measured ones on average, and anion vacancies' 0.6 eV; formation energies were 0.5 eV off for Schottky and Frenkel pairs, nearly all in halides, and a like calculation of neutral oxygen vacancies was 0.8 eV off."}}, "run_times": {"this_property": ["Our DFT code, r²SCAN single point (24 atoms, 36 k-points): 14 s on 4 vCPUs (AMD EPYC).", "Our DFT code, HSE06 single point with band energies (24 atoms, 54 k-points, bands at 4 k-points): 4.3 min on 16 vCPUs (AMD EPYC).", "Our DFT code, r²SCAN single point with band energies (24 atoms, 90 k-points, bands at 4 k-points): 10 s on 16 vCPUs (AMD EPYC).", "Our DFT code, r²SCAN DFPT Γ-point phonons, permittivity and Born charges with their ground state (24 atoms, 80 k-points, further k-points of its own for the field's response): 4.9 min on 16 vCPUs (AMD EPYC).", "pydefect, finite-size charge corrections, 28 runs: 2 s each on 4 vCPUs (Intel Xeon), summing to 56 s.", "Its runs, timed or not, include those on the perfect crystal, and any on an element, but not those behind its hull of competing phases."]}}